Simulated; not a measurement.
{"material": "amorphous Al₅₄Sc₂₃Si₂₃ oxide", "family": "silicate, aluminate and oxynitride glasses", "design": {"Al": 54, "Mg": 0, "Sr": 0, "La": 0, "Y": 0, "Sc": 23, "Ta": 0, "Ti": 0, "nitrogen": 0}, "nominal_atomic_percent": {"Al": 20.65, "Sc": 8.79, "Si": 8.79, "O": 61.76}, "method": "A learned potential (a NEP fitted to r²SCAN) cooled 16 melts of about 401 atoms from 3476 K at 7 K/ps in LAMMPS. Anions were kept from pairing in the melts, and any percentage of N in the name is of the anions. The densities and neighbours are the potential's, at 300 K, over the 16 that stayed amorphous. The mean coordination counts the anions around a cation, which lie within 2.4 Å of Al, 2.75 Å of Sc and 2.1 Å of Si. The neighbours are counted in the same way. The rest are means over small cells, which the potential quenched faster. r²SCAN in the DFT code relaxed the atoms without spin, in a cell whose volume the potential had set, and HSE06 was run on the result. A gap lies between a cell's highest filled and lowest empty levels at Γ, so tail and defect states count. The formation energy is from the elements' crystals and O₂ and N₂ molecules, with no correction. The quench is many orders of magnitude faster than any real melt's, and the glass has no hydrogen or pores, so a deposited film may be denser or lighter. This composition may crystallise or unmix when it is really melted.", "check_against_measurements": {"summary": "This method's density was compared with 56 measurements on bulk silicate, aluminate and oxynitride glasses, of which 23 were new after the potential's last refit. It was 4% low on average and 11% low at worst, in the only glass with Ta, and a change between two glasses was off by 3.7% (root mean square). Only one glass had Ti, and every one with nitrogen also had Mg, Sr, Sc, Y or La. The number density is the same quantity over the known mean mass, so it has the same errors. No deposited film was compared, and nor was any gap, formation energy or coordination number.", "properties": {"density": {"bar": "met", "least_change_taken_as_resolved": "8%"}, "number density": {"bar": "met", "least_change_taken_as_resolved": "8%"}}}, "density_g_per_cm3": {"mean": 2.968, "standard_error": 0.008}, "atoms_per_nm3": {"mean": 81.711, "standard_error": 0.212}, "mean_coordination": {"mean": 4.663, "standard_error": 0.01}, "formation_energy_ev_per_atom": {"mean": -3.193, "standard_error": 0.007}, "r2scan_gap_ev": {"mean": 4.157, "standard_error": 0.143}, "hse06_gap_ev": {"mean": 5.369, "standard_error": 0.116}, "each_glass_density_g_per_cm3": [2.969, 2.954, 2.991, 2.969, 2.957, 2.952, 2.907, 2.987, 2.961, 2.966, 2.963, 3.045, 2.959, 2.986, 2.925, 3.004], "neighbours": {"Al": {"O": {"number": 4.425, "distance_angstrom": 1.821}}, "Sc": {"O": {"number": 5.853, "distance_angstrom": 2.171}}, "Si": {"O": {"number": 4.032, "distance_angstrom": 1.639}}}, "small_cells": {"asked": 6, "relaxed": 6, "with_hse06": 6, "whose_relaxation_ended_early": 0, "with_crystalline_order": 0}, "run_times": ["a learned potential's quench at 7 K/ps in LAMMPS, 4 melts to a run, 4 runs (400 atoms): 3,235 to 3,305 s each on 4 vCPUs (Intel Xeon).", "a learned potential's quench of 6 small cells in LAMMPS (81 atoms): 215 s on 4 vCPUs (Intel Xeon).", "r²SCAN relaxation, 6 runs (81 atoms): 21 to 32 s each on 16 vCPUs (AMD EPYC, Intel Xeon).", "r²SCAN single point, 6 runs (81 atoms): 5 to 10 s each on 16 vCPUs (AMD EPYC, Intel Xeon).", "HSE06 single point, 6 runs (81 atoms): 11 to 21 s each on 16 vCPUs (AMD EPYC, Intel Xeon)."]}